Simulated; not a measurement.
{"formula": "KP5", "space_group": "Pmc2_1", "property": "spin–orbit splittings at the band edges", "method": {"name": "r²SCAN with spin–orbit coupling", "program": "dft", "known_error": "In our tests on 11 semiconductors with no atom heavier than tellurium, r²SCAN's split-off energies were typically 5% under the measured ones (in Carrier and Wei, arXiv:cond-mat/0403409), while its gaps are usually too narrow, and its spin splittings have had only one test against measurement (Sakano et al., arXiv:1205.3005)."}, "notes": ["The bands, and so the gap, were made self-consistent with spin–orbit coupling, with no atom moved.", "Coordinates of k are in the reciprocal axes of the conventional cell.", "The remaining notes are on the crystal's structure and ground state.", "The gap in r²SCAN+rVV10 is typically 20 to 30% too narrow, by our tests."], "caution": "The crystal's structure or ground state is in some doubt; see the notes after the results.", "structure": {"cell": {"a": 6.528, "b": 7.056, "c": 12.475}, "sites": [["K", "2a", 0, 0.0116, 0], ["K", "2b", 0.5, 0.1822, 0.1595], ["P", "2a", 0, 0.3438, 0.2031], ["P", "2a", 0, 0.3802, 0.3737], ["P", "2a", 0, 0.3584, 0.6647], ["P", "2b", 0.5, 0.189, 0.5211], ["P", "2b", 0.5, 0.3825, 0.3882], ["P", "2b", 0.5, 0.3665, 0.6651], ["P", "4c", 0.2442, 0.4123, 0.9132], ["P", "4c", 0.2492, 0.2333, 0.7618]], "relaxed_in": "r²SCAN+rVV10", "starting_structure": "a guess, made by putting other elements into another crystal's structure, and relaxing or resizing it with learned potentials"}, "values": {"r²SCAN_gap_without_the_coupling_eV": 1.47, "r²SCAN_gap_with_the_coupling_eV": 1.47, "valence_top_at": "zone-boundary point k = (0, 0.5, 0)", "conduction_bottom_at": "zone-boundary point k = (0.5, 0, 0)", "valence_spin_splitting_meV": 0, "valence_spin_splitting_coefficient_α_eV_Å": "under 0.05", "conduction_spin_splitting_meV": 0, "conduction_spin_splitting_coefficient_α_eV_Å": "under 0.05"}, "ground_state": {"method": "r²SCAN+rVV10", "program": "dft", "energy_above_hull_meV_per_atom": 0, "magnetic_order": "none"}, "notes_on_the_results": {"notes": ["Without the coupling, neither edge is a threefold level that lies clear of the other bands, so no split-off energy is given.", "Spins at the valence edge: the band's two branches lie within 1 meV of each other. Near the zone-boundary point k = (0, 0.5, 0) they have no splitting that is linear in k, or one with a coefficient under 0.05 eV Å. The fit gives about 0.011, which is too small to be resolved here.", "Spins at the conduction edge: the band's two branches lie within 1 meV of each other. Near the zone-boundary point k = (0.5, 0, 0) they have no splitting that is linear in k, or one with a coefficient under 0.05 eV Å. The fit gives about 0.005, which is too small to be resolved here.", "The remaining notes are on the crystal's structure and ground state.", "Only estimates put some other structures of this formula higher, so one may still be lower. They rest partly on a stored DFT result in the DFT code's r²SCAN, shifted by a fit to the scale of the DFT code's r²SCAN+rVV10, and partly on a structure that a learned potential relaxed, and DFT didn't."]}, "run_times": {"this_property": ["r²SCAN single point (24 atoms, 18 k-points): 20 s on 4 vCPUs (Intel Xeon).", "r²SCAN single point (24 atoms, 64 k-points): 16 s on 16 vCPUs (Intel Xeon).", "r²SCAN single point with band energies, 2 runs (24 atoms, 18 k-points): 10 s (bands at 48 k-points) and 13 s (bands at 29 k-points) on 16 vCPUs.", "r²SCAN+SOC single point with band energies (24 atoms, 18 k-points, with a search for the band edges over many further k-points): 1.7 min on 16 vCPUs (Intel Xeon).", "Together these used 38 vCPU-minutes."]}}